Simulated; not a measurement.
{"material": "amorphous InGaZnO₄", "defect": "Pb in place of Ga", "method": "These results are calculated by density functional theory, in the hybrid HSE06 unless a key names another functional. The film is modelled by 6 periodic cells, with no surface, which were chosen from 8 for a low energy and a wide gap. First the learned potential PET-MAD-S 1.6 quenched them from the melt at about 60 K/ps, with springs to keep hot anions from pairing. r²SCAN then aged each by keeping whichever of over 100 local disturbances lowered it, and r²SCAN+rVV10 relaxed it to zero stress. Plain r²SCAN then relaxed its atoms once more. Each site is a random Ga atom of a cell. The film only relaxes about the defect, and isn't melted or annealed with it, so an impurity that was there during growth may be bonded otherwise. Our plane-wave PAW DFT code relaxed each charge at fixed volume and spin, first in r²SCAN (500 eV) from distorted starts and from the neighbouring charges' structures, and then in HSE06 (450 eV) from the best of those, at the k-point (¼, ¼, ¼), with Γ too for the band edges. Spin–orbit coupling and zero-point motion are left out. Charged cells have Kumagai and Oba's correction, and vertical levels that of Gake et al., both in our own code, with the film's dielectric constants from perturbation theory in r²SCAN, at Γ in one to three of its cells.", "known_error": "In our tests, mostly on vacancies, H and main-group guests in oxides and nitrides, a site's thermodynamic level in HSE06 moved by 0.05 eV in VASP at the same structures (root mean square), by 0.2 in a cell four times as large, and by 0.2 with 60% more starts, which moved a mean of six sites by 0.1. Most hardly moved, and a few by 1 eV or more. Those starts moved HSE06's vertical levels by 0.4 eV, and formation energies in both HSE06 and r²SCAN by 0.2, apart from two sites in Si₃N₄. Where we compared them, HSE06's gaps of such cells lay from about 1.5 eV under measured ones (SiO₂ and AlN) to about 1 over (Nb₂O₅), so whether a level near an edge is in a real film's gap isn't settled.", "check_against_measurements": "In HSE06, eleven vertical levels in amorphous oxides were 0.9 eV from measured absorption, photoemission and detrapping energies (root mean square), which misses our bar of 0.6, though an absorption also has the attraction that these leave out. The error in a change was 1.2 eV, against 2.1 for predicting none. HSE06's thermodynamic levels in two silicate glasses failed against redox potentials in melts: under 80% of pairs were in order, and changes were worse than predicting none. A melt compensates each charge and these cells don't, and the errors follow the defect's charge, by about 1 eV for each unit.", "definitions": "A level is the Fermi level at which two relaxed charges are equal in energy, whatever barrier lies between them. A vertical level keeps the atoms of its first charge, and has no attraction between electron and hole. Each method's edges are its own highest filled and lowest empty levels of the same cell with nothing added. They can be tail states, and they and the film's own traps can lie on the miscoordinated atoms that a fast quench leaves. U is the level at which a charge gains an electron less that at which it loses one. It is given only at sites where every carrier is on or beside the defect, and the spin on the Pb changes in both steps with no bond between anions made or broken, so its mean needn't be the difference of the mean levels. A carrier counts as spread if under about half of it lies in a sphere of 15 atoms' volume. So small a cell can't hold a shallow, hydrogen-like state. A state with no unpaired electron is spin-restricted. Each method has its own state of each charge, which is the lowest that it found, except that one with a spread carrier has to be 0.7 eV lower to count, and one with a carrier trapped elsewhere 0.5 eV. Charges that weren't tried can be lower, as the film itself can trap further carriers. A bond is any contact within 0.45 Å of the covalent radii's sum that no third atom bridges at over 80°. Formation energies have the Fermi level at the method's own valence edge, and exchange atoms with fcc Pb and α-Ga. They leave out what the glass itself gained, where undoing the defect shows a gain. If the Pb held all the change, its formal valence would be the charge plus 3. An atom's spin or share is that in its Voronoi cell.", "charges_tried": ["+1", "0", "−1"], "site": "1 of 6", "place_angstrom": [8.92, 6.56, 2.73], "bonds_of_the_Ga_that_was_there_in_r2scan": "O at 1.81, O at 1.83, O at 1.87, O at 1.90 Å", "the_host_cells_atoms_by_number_of_bonds_in_r2scan": {"Ga": {"4": 6, "5": 8, "6": 1}, "In": {"5": 6, "6": 9}, "O": {"2": 1, "3": 20, "4": 38, "5": 1}, "Zn": {"4": 11, "5": 3, "6": 1}}, "structure_before_relaxing_made_from_the_r2scan_host": {"lattice_angstrom": [[10.942, -0.154, -0.306], [-0.154, 10.827, 0.158], [-0.302, 0.157, 10.75]], "positions_angstrom": {"Ga1": [3.92, 10.62, 8.98], "Ga2": [4.67, 2.75, 1.48], "Ga3": [8.18, 0.43, 5.32], "Ga4": [5.01, 9.77, 6.33], "Ga5": [0.41, 10.18, 9.8], "Ga6": [4.98, 7.7, 8.51], "Ga7": [7.88, 6.59, 10.1], "Ga8": [2.89, 10.76, 1.01], "Ga9": [5.82, 5.01, 3.67], "Ga10": [0.45, 5.38, 10.34], "Ga11": [8.26, 3.6, 6.56], "Ga12": [6.26, 7.88, 3.9], "Ga13": [7.44, 6.81, 6.64], "Ga14": [8.37, 9.06, 1.46], "In15": [-0.2, 1.94, 5.29], "In16": [5.55, 2.37, 5.08], "In17": [5.66, 10.84, 2.97], "In18": [5.35, 5.43, 0.11], "In19": [1.69, 7.91, 7.05], "In20": [1.86, 0.28, 6.72], "In21": [2.35, 1.67, 3.27], "In22": [3.07, 6.03, 2.58], "In23": [0.12, 4.09, 2.6], "In24": [2.75, 7.51, -0.29], "In25": [2.45, 4.02, 5.53], "In26": [0.57, 8.9, 2.4], "In27": [7.82, 9.44, 8.82], "In28": [8.68, 3.73, 10.2], "In29": [10.15, 1.23, 0.97], "O30": [9.84, 9.07, 9.24], "O31": [10.08, 5.34, 3.38], "O32": [4.79, 6.64, 4.02], "O33": [7.09, 9.92, 10.76], "O34": [3.82, 6.34, 9.24], "O35": [3.52, 3.52, 7.54], "O36": [9.29, 3.31, 8.1], "O37": [1.39, 9.42, 11.23], "O38": [9.79, 8.13, 3.26], "O39": [4.58, 4.26, 5.17], "O40": [9.6, 5.67, 9.81], "O41": [1.33, 4.12, 9.21], "O42": [6.87, 3.57, 4.03], "O43": [8.33, 0.29, 7.45], "O44": [0.33, 1.56, 7.42], "O45": [2.93, 1.9, 1.26], "O46": [1.66, 6.07, 0.93], "O47": [4.3, 7.04, 1.15], "O48": [4.81, 9.42, 4.46], "O49": [6.53, 3.07, 7.01], "O50": [3.78, 11.0, 7.17], "O51": [2.11, 4.25, 3.4], "O52": [8.77, 2.26, 5.42], "O53": [2.21, -0.34, 2.62], "O54": [9.93, 10.03, 1.48], "O55": [2.04, 1.89, 5.3], "O56": [8.43, 5.36, 6.09], "O57": [6.29, 0.52, 5.81], "O58": [7.02, 4.96, 10.36], "O59": [2.82, 0.84, 9.75], "O60": [5.72, 6.28, 7.21], "O61": [6.14, 7.41, 10.08], "O62": [4.22, 3.69, 10.53], "O63": [6.76, 8.94, 2.45], "O64": [2.45, 5.96, 6.43], "O65": [1.06, 6.87, 9.0], "O66": [7.18, 8.17, 5.47], "O67": [4.83, 4.52, 2.15], "O68": [5.95, 9.24, 7.88], "O69": [6.26, 1.79, 1.43], "O70": [7.18, 6.3, 3.23], "O71": [4.48, 1.68, 3.42], "O72": [1.47, 9.47, 5.53], "O73": [0.13, 1.08, 10.25], "O74": [8.47, 7.42, 11.72], "O75": [7.66, 0.65, 3.5], "O76": [-0.36, 7.47, 6.56], "O77": [9.75, 10.63, 5.23], "O78": [3.97, 8.96, 9.68], "O79": [1.44, 9.65, 8.36], "O80": [11.18, 1.84, 2.84], "O81": [5.44, 1.08, 9.13], "O82": [4.58, 10.18, 1.33], "O83": [0.31, 4.06, 5.92], "O84": [2.0, 7.68, 3.3], "O85": [8.15, 7.33, 8.29], "O86": [9.11, 3.06, 1.6], "O87": [3.84, 8.24, 6.88], "O88": [8.72, 1.49, -0.64], "O89": [0.32, 3.55, 0.58], "Zn90": [0.23, 3.51, 7.78], "Zn91": [1.79, 2.4, -0.31], "Zn92": [9.68, 1.3, 8.42], "Zn93": [5.19, 4.44, 7.19], "Zn94": [7.72, 2.47, 2.73], "Zn95": [6.65, 0.99, 10.67], "Zn96": [2.66, 5.19, 8.29], "Zn97": [6.65, 1.21, 7.69], "Zn98": [10.31, 8.85, 5.02], "Zn99": [5.57, 8.6, 0.63], "Zn100": [10.29, 5.62, 5.32], "Zn101": [4.0, 2.49, 9.1], "Zn102": [2.89, 9.17, 4.14], "Zn103": [4.2, 6.64, 5.83], "Zn104": [10.15, 7.34, 8.29], "Pb105": [8.92, 6.56, 2.73]}}, "gap_in_hse06_ev": 2.77, "gap_in_r2scan_ev": 1.57, "levels": [{"charges": "+1/0", "above_valence_edge_in_hse06_ev": 2.61, "below_conduction_edge_in_hse06_ev": 0.16, "above_valence_edge_in_r2scan_ev": 1.58}, {"charges": "0/−1", "above_valence_edge_in_hse06_ev": 1.96, "below_conduction_edge_in_hse06_ev": 0.81, "above_valence_edge_in_r2scan_ev": 1.01}, {"charges": "+1/−1", "above_valence_edge_in_hse06_ev": 2.28, "below_conduction_edge_in_hse06_ev": 0.49, "above_valence_edge_in_r2scan_ev": 1.29}], "vertical_levels": [{"from_charge": "0", "to_charge": "+1", "above_valence_edge_in_hse06_ev": 0.9, "below_conduction_edge_in_hse06_ev": 1.87}, {"from_charge": "0", "to_charge": "−1", "above_valence_edge_in_hse06_ev": 3.07, "below_conduction_edge_in_hse06_ev": -0.3, "notes_on_hse06": ["Here it lies within the conduction band."]}, {"from_charge": "−1", "to_charge": "0", "above_valence_edge_in_hse06_ev": 0.72, "below_conduction_edge_in_hse06_ev": 2.05}], "u_by_charge_in_hse06_ev": {"0": -0.65}, "states_in_hse06": [{"charge": "+1", "unpaired_electrons": 0, "lowest_of_the_charges_tried_at_fermi_levels": "below 2.28 eV", "formation_energy_in_r2scan_ev": 1.95, "correction_included_in_hse06_ev": 0.22, "bonds_of_the_added_Pb": "O at 2.02, O at 2.04, O at 2.12, O at 2.16, O at 2.22 Å", "unpaired_electrons_tried_in_either_method": [0], "starts": {"HSE06": 1, "r²SCAN": 13}, "largest_force_ev_per_angstrom": 0.039, "relaxed_positions_of_atoms_that_moved_over_0.15_angstrom": {"Ga2": [4.58, 2.84, 1.34], "Ga3": [8.18, 0.5, 5.04], "Ga9": [5.68, 4.94, 3.68], "In23": [0.27, 4.16, 2.61], "In28": [8.73, 3.81, 10.33], "In29": [10.37, 1.13, 1.03], "O31": [10.61, 5.52, 3.58], "O36": [9.27, 3.18, 8.25], "O43": [8.29, 0.33, 7.81], "O57": [6.43, 0.47, 5.75], "O62": [4.14, 3.78, 10.43], "O69": [6.09, 1.85, 1.42], "O70": [6.96, 6.26, 3.2], "O71": [4.44, 1.49, 3.62], "O75": [7.7, 0.78, 3.28], "O86": [9.02, 4.13, 1.82], "O88": [8.58, 1.79, 0.32], "O89": [0.21, 3.4, 0.65], "Zn92": [9.82, 1.2, 8.34], "Zn94": [7.71, 2.62, 2.41], "Zn100": [10.4, 5.6, 5.51], "Pb105": [8.9, 6.13, 2.64]}}, {"charge": "0", "unpaired_electrons": 1, "carriers": "on or beside the defect", "formation_energy_in_r2scan_ev": 3.53, "bonds_of_the_added_Pb": "O at 2.10, O at 2.11, O at 2.20, O at 2.21 Å", "atoms_with_most_spin": [{"atom": "Pb105", "spin": 0.29}, {"atom": "O31", "spin": 0.25, "from_the_added_atom_angstrom": 2.1, "bonds": "Zn at 1.94, In at 2.02, Pb at 2.11 Å"}, {"atom": "O74", "spin": 0.17, "from_the_added_atom_angstrom": 2.2, "bonds": "Ga at 1.88, Ga at 1.88, Pb at 2.21 Å"}, {"atom": "O70", "spin": 0.12, "from_the_added_atom_angstrom": 2.1, "bonds": "Ga at 1.88, Ga at 1.91, Pb at 2.10 Å"}], "other_minima": [{"uncorrected_energy_over_this_in_hse06_ev": 0.05, "unpaired_electrons": 1}], "unpaired_electrons_tried_in_either_method": [1], "starts": {"HSE06": 3, "r²SCAN": 19}, "largest_force_ev_per_angstrom": 0.015, "relaxed_positions_of_atoms_that_moved_over_0.15_angstrom": {"O30": [9.85, 9.18, 9.14], "O31": [10.5, 5.31, 3.57], "O70": [7.01, 6.29, 3.35], "O74": [8.53, 7.64, 11.43], "Zn100": [10.38, 5.58, 5.49], "Pb105": [8.93, 6.21, 2.49]}}, {"charge": "−1", "unpaired_electrons": 0, "carriers": "on or beside the defect", "lowest_of_the_charges_tried_at_fermi_levels": "above 2.28 eV", "formation_energy_in_r2scan_ev": 4.54, "correction_included_in_hse06_ev": -0.05, "bonds_of_the_added_Pb": "O at 2.15, O at 2.37, O at 2.41, O at 2.42 Å", "unpaired_electrons_tried_in_either_method": [0, 2], "starts": {"HSE06": 1, "r²SCAN": 30}, "largest_force_ev_per_angstrom": 0.009, "relaxed_positions_of_atoms_that_moved_over_0.15_angstrom": {"Ga1": [4.08, 10.57, 8.95], "Ga4": [5.16, 9.69, 6.33], "Ga7": [7.87, 6.62, 9.95], "Ga9": [5.69, 5.04, 3.86], "Ga12": [6.04, 7.99, 4.05], "Ga13": [7.35, 6.8, 6.43], "In26": [0.48, 8.88, 2.27], "O30": [9.85, 9.18, 9.08], "O31": [10.39, 5.37, 3.48], "O32": [4.55, 6.69, 4.0], "O38": [9.65, 8.13, 3.11], "O56": [8.58, 5.37, 6.29], "O63": [6.73, 8.76, 2.5], "O66": [6.75, 8.5, 5.74], "O68": [5.83, 9.42, 8.12], "O70": [6.99, 6.36, 4.38], "O74": [8.59, 7.61, 11.36], "O85": [8.09, 7.4, 8.17], "Zn98": [10.34, 8.84, 4.85], "Zn104": [10.1, 7.44, 8.16], "Pb105": [8.57, 6.09, 2.58]}}]}